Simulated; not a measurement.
{"formula": "AcPd2Al3", "space_group": "P6/mmm", "property": "plasma frequency and Fermi velocity", "method": {"name": "r²SCAN", "program": "The DFT code and BoltzTraP2 26.3.1", "known_error": "In our tests on 28 metals, its plasma frequencies missed the measured ones by 13% in the median and were mostly too high, most of all in the magnets Fe and FeSn, at 1.7 and 2.6 times the measured."}, "notes": ["BoltzTraP2 interpolated the bands from 363 irreducible k-points. The sums over the Fermi surface are at 300 K, without spin–orbit coupling. The plasma frequency is Drude's, unscreened. All electrons are taken to have one mean free path λ, which isn't calculated. Correlations that make electrons heavier are left out."], "values": {"plasma_frequency_eV": 5.42, "rms_fermi_velocity_1e5_m_per_s": 7.11, "resistivity_times_mean_free_path_1e-16_ohm_m2": 12.8, "lowest_plasma_frequency_eV": 5.06, "highest_plasma_frequency_eV": 5.58, "resistivity_times_mean_free_path_along_best_axis_1e-16_ohm_m2": 11.7, "resistivity_times_mean_free_path_along_worst_axis_1e-16_ohm_m2": 15.7}, "structure": {"cell": {"a": 5.601, "c": 4.286}, "sites": [["Ac", "1a", 0, 0, 0], ["Pd", "2c", "1/3", "2/3", 0], ["Al", "3g", 0.5, 0, 0.5]], "relaxed_in": "r²SCAN", "starting_structure": "a calculated one from the Alexandria database"}, "ground_state": {"method": "r²SCAN", "program": "dft", "energy_above_hull_meV_per_atom": 0, "magnetic_order": "none"}, "notes_on_the_results": {"notes": ["The plasma frequency is 5.58 eV in the ab plane and 5.06 along c, with a root mean square of 5.42. On their own k-mesh, these sums have 0.43 states per eV and atom at the Fermi level.", "The resistivity times λ is 11.7 × 10⁻¹⁶ Ω m² in the ab plane and 15.7 along c, with a harmonic mean of 12.8."]}, "run_times": {"this_property": ["r²SCAN single point with band energies, 2 runs (6 atoms, 441 k-points): 8 s (bands at 72 k-points) and 11 s (bands at 152 k-points) on 4 vCPUs (Intel Xeon).", "r²SCAN single point with band energies, 3 runs (6 atoms, 441 k-points): from 4 s (bands at 363 k-points) to 9 s (bands at 320 k-points) on 16 vCPUs, summing to 21 s.", "BoltzTraP2, band interpolation and Boltzmann transport, 3 runs (6 atoms, 5 bands): from 12 s (152 irreducible k-points) to 16 s (72 irreducible k-points) on 4 vCPUs (AMD EPYC), summing to 41 s.", "Together these used 9.6 vCPU-minutes."]}}